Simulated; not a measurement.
{"material": "amorphous HfSiO₄", "defect": "P in place of Si", "method": "These results are calculated by density functional theory, in the hybrid HSE06 unless a key names another functional. The film is modelled by 6 periodic cells, with no surface, which were chosen from 8 for a low energy, a wide gap and few dangling bonds. First the learned potential PET-MAD-S 1.6 quenched them from the melt at about 70 K/ps, with springs to keep hot anions from pairing. r²SCAN then aged each by keeping whichever of over 100 local disturbances lowered it, and r²SCAN+rVV10 relaxed it to zero stress. Plain r²SCAN then relaxed its atoms once more. Each site is a random Si atom of a cell. The film only relaxes about the defect, and isn't melted or annealed with it, so an impurity that was there during growth may be bonded otherwise. Our plane-wave PAW DFT code relaxed each charge at fixed volume and spin, first in r²SCAN (500 eV) from distorted starts and from the neighbouring charges' structures, and then in HSE06 (450 eV) from the best of those, at Γ. Spin–orbit coupling and zero-point motion are left out. Charged cells have Kumagai and Oba's correction, and vertical levels that of Gake et al., both in our own code, with the film's dielectric constants from perturbation theory in r²SCAN, at Γ in one to three of its cells.", "known_error": "In our tests, mostly on vacancies, H and main-group guests in oxides and nitrides, a site's thermodynamic level in HSE06 moved by 0.05 eV in VASP at the same structures (root mean square), by 0.2 in a cell four times as large, and by 0.2 with 60% more starts, which moved a mean of six sites by 0.1. Most hardly moved, and a few by 1 eV or more. Those starts moved HSE06's vertical levels by 0.4 eV, and formation energies in both HSE06 and r²SCAN by 0.2, apart from two sites in Si₃N₄. Where we compared them, HSE06's gaps of such cells lay from about 1.5 eV under measured ones (SiO₂ and AlN) to about 1 over (Nb₂O₅), so whether a level near an edge is in a real film's gap isn't settled.", "check_against_measurements": "In HSE06, eleven vertical levels in amorphous oxides were 0.9 eV from measured absorption, photoemission and detrapping energies (root mean square), which misses our bar of 0.6, though an absorption also has the attraction that these leave out. The error in a change was 1.2 eV, against 2.1 for predicting none. HSE06's thermodynamic levels in two silicate glasses failed against redox potentials in melts: under 80% of pairs were in order, and changes were worse than predicting none. A melt compensates each charge and these cells don't, and the errors follow the defect's charge, by about 1 eV for each unit.", "definitions": "A level is the Fermi level at which two relaxed charges are equal in energy, whatever barrier lies between them. A vertical level keeps the atoms of its first charge, and has no attraction between electron and hole. Each method's edges are its own highest filled and lowest empty levels of the same cell with nothing added. They can be tail states, and they and the film's own traps can lie on the miscoordinated atoms that a fast quench leaves. U is the level at which a charge gains an electron less that at which it loses one. It is given only at sites where every carrier is on or beside the defect, and the spin on the P changes in both steps with no bond between anions made or broken, so its mean needn't be the difference of the mean levels. A carrier counts as spread if under about half of it lies in a sphere of 15 atoms' volume. So small a cell can't hold a shallow, hydrogen-like state. A state with no unpaired electron is spin-restricted. Each method has its own state of each charge, which is the lowest that it found, except that one with a spread carrier has to be 0.7 eV lower to count, and one with a carrier trapped elsewhere 0.5 eV. Charges that weren't tried can be lower, as the film itself can trap further carriers. A bond is any contact within 0.45 Å of the covalent radii's sum that no third atom bridges at over 80°. Formation energies have the Fermi level at the method's own valence edge, and exchange atoms with black P and Si. They leave out what the glass itself gained, where undoing the defect shows a gain. If the P held all the change, its formal valence would be the charge plus 4. An atom's spin or share is that in its Voronoi cell.", "charges_tried": ["+1", "0", "−1"], "site": "3 of 6", "place_angstrom": [4.42, 10.41, 2.42], "bonds_of_the_Si_that_was_there_in_r2scan": "O at 1.59, O at 1.59, O at 1.62, O at 1.63 Å", "the_host_cells_atoms_by_number_of_bonds_in_r2scan": {"Hf": {"5": 3, "6": 9, "7": 6}, "O": {"2": 35, "3": 35, "4": 2}, "Si": {"4": 18}}, "structure_before_relaxing_made_from_the_r2scan_host": {"lattice_angstrom": [[11.518, -0.113, 0.34], [-0.113, 11.461, 0.199], [0.34, 0.199, 11.289]], "positions_angstrom": {"Hf1": [7.66, 9.2, 2.18], "Hf2": [6.88, 6.23, 3.73], "Hf3": [9.66, 10.24, 7.6], "Hf4": [7.88, 3.55, 4.8], "Hf5": [10.28, 5.76, 9.98], "Hf6": [1.87, 8.16, 2.47], "Hf7": [10.61, 1.58, 5.61], "Hf8": [9.3, 8.92, 10.45], "Hf9": [7.27, 6.75, 11.38], "Hf10": [7.3, 0.22, 5.04], "Hf11": [2.53, 3.62, 5.85], "Hf12": [1.2, 1.51, 1.29], "Hf13": [2.42, 6.29, 8.42], "Hf14": [11.29, 7.45, 7.28], "Hf15": [5.84, 5.38, 6.86], "Hf16": [1.48, 0.86, 7.5], "Hf17": [9.59, 0.59, 2.69], "Hf18": [4.98, 1.98, 6.75], "O19": [6.54, 9.59, 6.0], "O20": [5.34, 0.03, 6.17], "O21": [5.98, 5.49, 8.83], "O22": [7.21, 1.67, 10.68], "O23": [5.86, 9.75, 2.57], "O24": [10.62, 7.07, 11.47], "O25": [10.53, 7.1, 2.91], "O26": [0.44, 6.56, 8.76], "O27": [6.72, 6.99, 5.91], "O28": [11.37, 9.42, 6.47], "O29": [9.76, 3.47, 5.84], "O30": [6.53, 2.09, 5.36], "O31": [7.47, 4.14, 2.76], "O32": [2.27, 10.68, 8.38], "O33": [4.5, 3.94, 6.6], "O34": [4.78, 9.69, 8.24], "O35": [9.92, 5.5, 7.9], "O36": [4.1, 11.14, 3.84], "O37": [10.92, 6.75, 5.5], "O38": [9.6, 9.0, 1.24], "O39": [0.94, 3.48, 1.36], "O40": [8.79, 10.44, 9.35], "O41": [4.07, 6.64, 6.83], "O42": [8.59, 7.06, 9.86], "O43": [3.47, 5.2, 9.66], "O44": [3.64, 10.18, 10.57], "O45": [4.86, 0.98, 9.79], "O46": [3.94, 9.11, 5.83], "O47": [4.98, 6.28, 3.23], "O48": [0.95, 9.36, 3.75], "O49": [2.9, 8.11, 9.14], "O50": [2.88, 7.24, 4.4], "O51": [5.47, 6.03, 11.29], "O52": [6.28, 4.71, 4.91], "O53": [9.72, 2.86, 8.24], "O54": [4.51, 0.02, 1.01], "O55": [0.67, 8.42, 0.95], "O56": [7.76, 8.18, 4.07], "O57": [0.88, 2.35, 5.79], "O58": [3.36, 9.27, 2.07], "O59": [7.47, 6.99, 1.95], "O60": [11.11, 0.34, 1.5], "O61": [1.78, 7.71, 6.72], "O62": [3.01, 4.6, 4.2], "O63": [3.63, 1.87, 4.95], "O64": [3.06, 2.02, 7.4], "O65": [8.87, 5.54, 4.36], "O66": [5.37, 3.51, 10.48], "O67": [1.83, 4.95, 7.04], "O68": [8.08, 4.77, 0.2], "O69": [8.18, 10.69, 3.71], "O70": [2.5, 6.3, 2.16], "O71": [0.56, 1.94, 8.87], "O72": [9.82, 1.42, 10.4], "O73": [8.67, 0.18, 6.36], "O74": [10.49, 8.63, 8.75], "O75": [10.81, 3.91, 10.33], "O76": [2.63, 1.03, 11.13], "O77": [8.84, 8.62, 6.59], "O78": [10.95, 2.26, 3.45], "O79": [10.83, 11.32, 4.65], "O80": [7.52, 8.84, 11.43], "O81": [8.19, 11.25, 1.25], "O82": [11.07, 0.33, 7.19], "O83": [8.67, 1.66, 4.22], "O84": [1.79, 11.28, 5.4], "O85": [9.98, 4.26, 1.9], "O86": [8.54, 2.22, 1.32], "O87": [6.26, 2.34, 8.23], "O88": [11.47, 4.84, 3.86], "O89": [7.74, 4.32, 6.9], "O90": [2.12, 1.01, 2.9], "Si91": [3.19, 7.68, 5.93], "Si92": [7.57, 8.34, 5.68], "Si93": [10.4, 6.05, 4.17], "Si94": [11.27, 3.71, 2.73], "Si95": [9.3, 4.13, 7.3], "Si96": [10.69, 7.78, 1.45], "Si97": [8.47, 3.89, 1.51], "Si98": [5.95, 2.17, 9.79], "Si99": [3.33, 9.64, 9.08], "Si100": [5.05, 9.92, 6.68], "Si101": [5.02, 5.05, 10.07], "Si102": [3.41, 5.94, 3.43], "Si103": [0.46, 10.37, 4.87], "Si104": [4.0, 0.22, 10.91], "Si105": [8.57, 1.3, 11.39], "Si106": [2.99, 0.63, 4.18], "Si107": [10.66, 2.5, 9.55], "P108": [4.42, 10.41, 2.42]}}, "gap_in_hse06_ev": 6.04, "gap_in_r2scan_ev": 4.88, "levels": [{"charges": "+1/0", "above_valence_edge_in_hse06_ev": 5.31, "below_conduction_edge_in_hse06_ev": 0.73, "above_valence_edge_in_r2scan_ev": 4.33}, {"charges": "0/−1", "above_valence_edge_in_hse06_ev": 3.17, "below_conduction_edge_in_hse06_ev": 2.87, "above_valence_edge_in_r2scan_ev": 2.45}, {"charges": "+1/−1", "above_valence_edge_in_hse06_ev": 4.24, "below_conduction_edge_in_hse06_ev": 1.8, "above_valence_edge_in_r2scan_ev": 3.39}], "vertical_levels": [{"from_charge": "0", "to_charge": "+1", "above_valence_edge_in_hse06_ev": 0.38, "below_conduction_edge_in_hse06_ev": 5.65}, {"from_charge": "0", "to_charge": "−1", "above_valence_edge_in_hse06_ev": 5.0, "below_conduction_edge_in_hse06_ev": 1.04}, {"from_charge": "−1", "to_charge": "0", "above_valence_edge_in_hse06_ev": 1.44, "below_conduction_edge_in_hse06_ev": 4.59}], "u_by_charge_in_hse06_ev": {"0": -2.14}, "states_in_hse06": [{"charge": "+1", "unpaired_electrons": 0, "lowest_of_the_charges_tried_at_fermi_levels": "below 4.24 eV", "formation_energy_in_r2scan_ev": -0.45, "correction_included_in_hse06_ev": 0.2, "bonds_of_the_added_P": "O at 1.50, O at 1.51, O at 1.53, O at 1.55 Å", "unpaired_electrons_tried_in_either_method": [0], "starts": {"HSE06": 1, "r²SCAN": 9}, "largest_force_ev_per_angstrom": 0.019}, {"charge": "0", "unpaired_electrons": 1, "carriers": "on or beside the defect", "formation_energy_in_r2scan_ev": 3.88, "bonds_of_the_added_P": "O at 1.52, O at 1.54, O at 1.58 Å", "atoms_with_most_spin": [{"atom": "P108", "spin": 0.57}, {"atom": "O54", "spin": 0.1, "from_the_added_atom_angstrom": 1.5, "bonds": "P at 1.52, Hf at 2.14 Å"}], "other_minima": [{"uncorrected_energy_over_this_in_hse06_ev": -0.44, "unpaired_electrons": 1, "carriers": "some trapped elsewhere in the film"}], "unpaired_electrons_tried_in_either_method": [1], "starts": {"HSE06": 2, "r²SCAN": 13}, "largest_force_ev_per_angstrom": 0.024, "relaxed_positions_of_atoms_that_moved_over_0.15_angstrom": {"Hf6": [2.17, 8.59, 2.34], "O21": [5.89, 5.21, 8.83], "O22": [7.26, 1.83, 10.65], "O30": [6.7, 2.12, 5.75], "O36": [3.9, 10.93, 3.95], "O44": [3.66, 10.12, 10.4], "O45": [5.06, 0.72, 11.2], "O48": [1.08, 9.43, 3.73], "O49": [2.94, 8.12, 8.93], "O50": [3.01, 7.43, 4.33], "O54": [6.12, 0.7, 3.27], "O55": [0.67, 8.5, 1.12], "O58": [3.17, 10.12, 1.56], "O62": [2.95, 4.77, 4.14], "O66": [5.12, 3.37, 10.65], "O70": [2.68, 6.67, 2.06], "O76": [2.52, 0.84, 11.2], "O87": [5.52, 1.65, 8.69], "Si98": [5.69, 1.9, 10.27], "Si99": [3.36, 9.65, 8.91], "Si101": [4.94, 4.91, 10.12], "Si102": [3.43, 6.09, 3.37], "Si104": [3.73, -0.21, 11.31], "P108": [5.03, 11.15, 2.88]}}, {"charge": "−1", "unpaired_electrons": 0, "carriers": "on or beside the defect", "lowest_of_the_charges_tried_at_fermi_levels": "above 4.24 eV", "formation_energy_in_r2scan_ev": 6.34, "correction_included_in_hse06_ev": 0.12, "bonds_of_the_added_P": "O at 1.58, O at 1.63, O at 1.67 Å", "unpaired_electrons_tried_in_either_method": [0, 2], "starts": {"HSE06": 1, "r²SCAN": 30}, "largest_force_ev_per_angstrom": 0.017, "relaxed_positions_of_atoms_that_moved_over_0.15_angstrom": {"Hf6": [2.16, 8.57, 2.33], "O21": [5.87, 5.17, 8.82], "O22": [7.25, 1.84, 10.69], "O23": [5.8, 9.94, 2.57], "O25": [10.36, 7.08, 2.9], "O30": [6.72, 2.12, 5.74], "O32": [2.28, 10.69, 8.2], "O36": [4.0, 10.99, 3.94], "O44": [3.45, 10.05, 10.41], "O45": [5.06, 0.57, 10.86], "O48": [1.09, 9.42, 3.75], "O49": [2.94, 8.09, 8.87], "O50": [3.03, 7.42, 4.32], "O51": [5.5, 5.88, 11.25], "O54": [6.24, 0.75, 3.32], "O55": [0.64, 8.49, 1.13], "O58": [3.16, 10.04, 1.53], "O61": [1.75, 7.6, 6.61], "O62": [2.92, 4.76, 4.12], "O66": [5.08, 3.31, 10.62], "O69": [8.32, 10.59, 3.7], "O70": [2.67, 6.65, 2.06], "O73": [8.82, 0.18, 6.26], "O76": [2.58, 0.86, 11.29], "O87": [5.68, 1.76, 8.59], "Si98": [5.71, 1.87, 10.18], "Si99": [3.3, 9.63, 8.9], "Si101": [4.93, 4.86, 10.11], "Si102": [3.42, 6.08, 3.36], "Si104": [3.74, -0.26, 11.3], "P108": [5.05, 11.38, 2.71]}}]}